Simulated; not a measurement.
{"material": "amorphous SiO₂/largely crystalline HfO₂ with an oxide layer of 50% Mo and 50% Tm", "family": "dipole layers between amorphous silica and largely crystalline hafnia", "design": {"dopant": "Mo", "codopant": "Tm", "share": 50}, "added_cations_1e14_per_cm2": {"Mo": 3.63, "Tm": 3.63}, "method": "Learned potentials made this structure. NEP89 quenched the two films, and PET-MAD relaxed them, and then, with every mass set to 25 u, melted the middle of the stack at 5000 K, held it at 3200 K for 4.5 ps, cooled it to 1400 K in 9 ps and then to 100 K, and relaxed it. r²SCAN in our DFT code at 500 eV (PAW, Γ point, dipole correction) then relaxed it for up to 12 steps, towards 0.12 eV/Å. Atoms tagged 0 stayed where the potentials put them, and those tagged 2 moved as one body. The undoped stacks' and crystalline oxides' values were calculated beforehand in our DFT code, with the same PAW files. A threshold shift is the vacuum step of a blank, which is the same stack with a layer of HfO₂, less this stack's. The learned potential is poor for open 4f shells, so it melted Lu in place of Tm, and only the DFT relaxation tells the two apart. There Tm is trivalent, with its 4f electrons held in the core, so their levels are left out of the gap.", "check_against_measurements": "This method missed its check: for six elements, differences between mean shifts were 0.32 V off, where 0.25 was allowed and predicting no change gives 0.44. That supports a large change's direction, and not its size. The other quantities are unchecked. No measured shift was compared for Mo. No measured shift was compared for Tm.", "limits": "There is no silicon channel, gate metal or fixed charge, and the layer was put at the interface by hand. The potentials have no explicit long-range electrostatics. PET-MAD's energies favour large dipoles more than r²SCAN's do, so it probably exaggerates differences between layers. The slab's free faces can set its gap. The melt's height is fixed by an assumed volume for each oxide, which the added thickness mostly repeats.", "note": "This is one small glass. Its step scatters from glass to glass by 0.6 to 1.2 V, depending on the layer, so only the mean of many is a prediction. A state's shares are as our DFT code divides it among the atoms, and another division would give other shares.", "caution": "Some of these results are doubtful; see the notes after them.", "zero_of_the_shifts": "The blank only adds HfO₂ to HfO₂, which should shift nothing, yet its vacuum step lies 0.26 ± 0.05 V from that of the stack with no layer, for an unknown cause. So the zero of these shifts is unsure by about that much, and those from the blank were mostly more negative than the measured ones. This layer's mean shift is negative from the blank and positive from the stack with no layer, so the calculation doesn't show which way it moves a threshold.", "threshold_shift_of_all_cells_V": {"mean": -0.023, "standard_error": 0.073, "cells": 126, "mean_from_the_stack_with_no_layer": 0.239}, "r2SCAN": {"vacuum_step_hafnia_less_silica_eV": -0.097, "slab_gap_eV": 1.503, "highest_filled_state_shares": {"O": 0.95, "Si": 0.0, "Hf": 0.05, "Tm": 0.0, "Mo": 0.0}, "lowest_empty_state_shares": {"O": 0.39, "Si": 0.02, "Hf": 0.0, "Tm": 0.01, "Mo": 0.59}, "threshold_shift_V": -1.511, "largest_force_left_eV_per_angstrom": 0.519, "dopants": {"Mo": {"effective_coordination_number": 3.83, "oxygen_bond_angstrom": 1.771, "share_of_its_oxygens_on_Si": 0.18, "share_of_its_oxygens_on_Hf": 0.59}, "Tm": {"effective_coordination_number": 4.91, "oxygen_bond_angstrom": 2.208, "share_of_its_oxygens_on_Si": 0.53, "share_of_its_oxygens_on_Hf": 0.58}}, "Si_O_Si_bridges": 40, "oxygens_on_one_Si": 16, "O_O_bonds": 0}, "structure_from_the_learned_potentials": {"cell_angstrom": [10.5, 10.5, 30.0], "elements": "O O O Si O Si O Si O O O Si Si O Si O Si O O Si O O O Si Si O O O Si Si O Si O Si O Si O Si O Si O O Si O Si O O O O Si O O O O O O O O O O Si O Si O Si O O O O O Si O Hf Hf O Hf O O O O O O Hf O Hf Hf O Hf O Hf O O O O O Hf Hf Hf O O Hf O Hf O O O O Hf Hf O O O Hf O O O Hf O O Hf O O O Hf O O O O O O Hf O Hf O O O Hf O O Hf O O Hf O Tm O Mo Tm O O O Tm O O Mo O O O Mo O O O O Tm Mo O O O O O", "tags": "11101001101000111110100100000011100101010110010010110101001111001000111022211212212212111122111211121212112121212212112221222121211121221212122111111111111111111111111111", "positions_angstrom": [[2.508, 5.836, 9.978], [8.315, 10.03, 15.366], [4.447, 0.185, 9.783], [3.048, 6.274, 8.522], [6.893, 5.32, 11.995], [3.704, 4.766, 6.057], [3.866, 1.414, 7.568], [0.791, 5.478, 17.934], [9.342, 0.054, 11.889], [5.513, 8.206, 5.442], [9.234, 4.826, 12.94], [8.765, 9.824, 6.375], [5.03, 0.634, 8.384], [2.208, 0.648, 5.619], [2.201, 9.525, 11.635], [6.125, 0.223, 11.577], [5.618, 7.203, 9.106], [8.491, 10.119, 18.515], [8.45, 1.511, 9.891], [8.962, 6.721, 6.566], [5.703, 5.704, 9.774], [8.94, 5.704, 7.846], [10.147, 10.12, 5.531], [6.072, 1.842, 11.965], [7.987, 1.631, 8.362], [7.657, 6.452, 5.596], [0.04, 3.918, 9.003], [5.44, 9.821, 7.493], [5.764, 9.775, 5.886], [8.961, 4.293, 8.643], [10.114, 9.6, 9.678], [5.046, 9.666, 10.903], [0.943, 1.438, 9.283], [3.611, 1.467, 5.967], [2.461, 5.691, 5.454], [8.483, 5.29, 11.57], [8.666, 0.412, 7.565], [8.944, 1.543, 11.417], [1.766, 6.825, 7.701], [0.973, 10.318, 9.14], [6.324, 6.992, 7.64], [8.345, 4.481, 10.14], [2.649, 4.891, 11.261], [6.371, 1.542, 8.435], [6.106, 6.777, 6.034], [9.581, 4.227, 21.162], [8.414, 3.063, 7.713], [5.112, 5.533, 5.631], [2.11, 9.634, 10.013], [1.471, 6.856, 6.092], [5.812, 8.401, 10.22], [2.015, 0.462, 12.311], [4.819, 0.511, 5.291], [5.855, 0.48, 16.828], [8.879, 8.308, 6.971], [2.09, 3.356, 10.808], [3.632, 4.993, 7.678], [3.628, 3.132, 5.645], [4.205, 4.71, 11.689], [5.945, 3.068, 10.832], [0.566, 1.296, 15.188], [9.547, 6.553, 11.222], [1.202, 9.896, 6.037], [1.726, 8.403, 5.558], [5.703, 4.682, 11.047], [1.096, 9.805, 7.642], [4.09, 7.516, 8.721], [7.354, 10.024, 5.558], [10.219, 2.56, 11.361], [1.834, 5.267, 12.563], [0.69, 2.839, 10.061], [10.402, 6.494, 5.824], [4.124, 9.306, 24.276], [9.381, 9.301, 24.288], [5.271, 0.553, 24.709], [0.32, 9.2, 20.641], [0.208, 6.357, 16.688], [0.345, 2.301, 22.891], [4.352, 2.474, 20.135], [5.597, 5.804, 22.89], [5.267, 4.055, 24.705], [9.285, 7.878, 20.418], [4.12, 5.802, 24.275], [8.127, 2.301, 22.705], [5.62, 7.04, 19.332], [1.462, 0.553, 23.173], [0.695, 10.167, 15.007], [9.494, 9.795, 13.893], [1.926, 4.025, 21.01], [8.481, 5.754, 20.588], [0.348, 9.302, 22.892], [8.122, 5.804, 22.704], [1.624, 0.387, 21.097], [9.451, 0.154, 20.897], [0.939, 9.144, 18.685], [1.457, 7.551, 23.169], [10.056, 2.865, 17.904], [6.284, 2.551, 19.991], [6.808, 7.492, 20.995], [2.831, 0.557, 24.648], [2.467, 2.11, 20.443], [0.024, 7.547, 24.703], [2.551, 5.878, 20.579], [5.267, 7.553, 24.706], [10.156, 7.934, 14.521], [6.781, 0.727, 20.897], [8.085, 0.553, 24.666], [8.553, 5.883, 17.149], [4.122, 2.302, 24.277], [7.338, 5.941, 18.813], [2.87, 5.799, 22.686], [2.959, 0.683, 18.676], [1.458, 4.051, 23.17], [2.876, 9.313, 22.688], [6.891, 4.142, 21.01], [5.602, 9.306, 22.896], [9.424, 2.265, 20.898], [8.606, 7.849, 16.991], [2.828, 4.054, 24.644], [9.379, 2.298, 24.287], [0.342, 5.8, 22.887], [1.752, 2.211, 14.678], [8.082, 7.553, 24.661], [6.712, 4.053, 23.187], [0.024, 4.05, 24.705], [4.374, 6.24, 14.615], [2.875, 2.3, 22.687], [6.365, 8.846, 18.79], [2.828, 7.555, 24.638], [1.505, 7.577, 21.107], [7.743, 9.45, 20.274], [2.659, 9.015, 16.69], [9.376, 5.799, 24.286], [7.709, 2.102, 12.391], [8.081, 4.052, 24.661], [8.131, 9.31, 22.705], [7.332, 9.506, 17.046], [0.028, 0.55, 24.708], [4.422, 5.85, 20.29], [6.717, 0.554, 23.19], [7.066, 5.648, 15.694], [5.601, 2.303, 22.897], [6.712, 7.554, 23.188], [5.982, 8.331, 15.766], [2.797, 2.231, 12.943], [1.177, 3.975, 17.572], [5.651, 2.227, 16.475], [0.152, 8.528, 16.518], [4.071, 2.604, 16.029], [8.461, 8.456, 12.545], [8.096, 8.078, 9.816], [0.3, 6.59, 13.049], [0.518, 2.265, 19.627], [6.071, 3.078, 18.011], [5.514, 6.632, 15.808], [9.746, 1.563, 14.205], [4.872, 2.03, 12.984], [0.089, 1.428, 16.732], [9.247, 8.536, 10.933], [6.72, 2.698, 15.127], [8.406, 2.525, 19.224], [0.961, 8.468, 12.036], [9.814, 5.291, 18.766], [8.571, 3.32, 14.418], [2.746, 9.465, 18.357], [3.81, 9.119, 11.818], [3.819, 8.424, 19.285], [1.91, 6.253, 18.729], [4.885, 6.388, 17.458], [9.072, 3.969, 16.4]]}, "structure_after_r2SCAN": {"cell_angstrom": [10.5, 10.5, 30.0], "elements": "O O O Si O Si O Si O O O Si Si O Si O Si O O Si O O O Si Si O O O Si Si O Si O Si O Si O Si O Si O O Si O Si O O O O Si O O O O O O O O O O Si O Si O Si O O O O O Si O Hf Hf O Hf O O O O O O Hf O Hf Hf O Hf O Hf O O O O O Hf Hf Hf O O Hf O Hf O O O O Hf Hf O O O Hf O O O Hf O O Hf O O O Hf O O O O O O Hf O Hf O O O Hf O O Hf O O Hf O Tm O Mo Tm O O O Tm O O Mo O O O Mo O O O O Tm Mo O O O O O", "tags": "11101001101000111110100100000011100101010110010010110101001111001000111022211212212212111122111211121212112121212212112221222121211121221212122111111111111111111111111111", "positions_angstrom": [[2.524, 5.87, 9.984], [9.087, 9.844, 15.64], [4.481, 0.228, 9.805], [3.048, 6.274, 8.522], [6.965, 5.35, 11.99], [3.704, 4.766, 6.057], [3.866, 1.414, 7.568], [1.456, 5.328, 17.961], [9.377, 0.002, 11.947], [5.513, 8.206, 5.442], [9.335, 4.817, 12.915], [8.765, 9.824, 6.375], [5.03, 0.634, 8.384], [2.208, 0.648, 5.619], [2.297, 9.586, 11.625], [6.213, 0.234, 11.557], [5.616, 7.199, 9.108], [9.37, 9.578, 18.39], [8.473, 1.472, 9.89], [8.962, 6.721, 6.566], [5.727, 5.712, 9.79], [8.94, 5.704, 7.846], [10.147, 10.12, 5.531], [6.195, 1.844, 11.994], [7.987, 1.631, 8.362], [7.657, 6.452, 5.596], [0.04, 3.918, 9.003], [5.44, 9.821, 7.493], [5.764, 9.775, 5.886], [8.961, 4.293, 8.643], [10.198, 9.555, 9.725], [5.106, 9.703, 10.91], [0.976, 1.43, 9.241], [3.611, 1.467, 5.967], [2.461, 5.691, 5.454], [8.562, 5.29, 11.564], [8.666, 0.412, 7.565], [9.003, 1.487, 11.412], [1.766, 6.825, 7.701], [1.022, 10.305, 9.15], [6.324, 6.992, 7.64], [8.36, 4.475, 10.139], [2.682, 4.888, 11.231], [6.371, 1.542, 8.435], [6.106, 6.777, 6.034], [10.389, 3.895, 21.219], [8.414, 3.063, 7.713], [5.112, 5.533, 5.631], [2.196, 9.644, 9.995], [1.471, 6.856, 6.092], [5.801, 8.428, 10.178], [2.1, 0.55, 12.231], [4.819, 0.511, 5.291], [6.357, 0.191, 16.949], [8.879, 8.308, 6.971], [2.121, 3.382, 10.716], [3.632, 4.993, 7.678], [3.628, 3.132, 5.645], [4.239, 4.654, 11.652], [6.038, 3.072, 10.864], [1.006, 1.256, 15.214], [9.627, 6.539, 11.156], [1.202, 9.896, 6.037], [1.726, 8.403, 5.558], [5.774, 4.682, 11.062], [1.096, 9.805, 7.642], [4.09, 7.516, 8.721], [7.354, 10.024, 5.558], [10.277, 2.502, 11.336], [1.881, 5.25, 12.541], [0.716, 2.823, 10.032], [10.402, 6.494, 5.824], [4.966, 8.984, 24.324], [10.223, 8.98, 24.336], [6.113, 0.231, 24.758], [1.173, 8.873, 20.687], [0.732, 6.366, 16.918], [1.187, 1.979, 22.94], [5.183, 2.164, 20.202], [6.439, 5.483, 22.939], [6.109, 3.734, 24.754], [10.122, 7.557, 20.464], [4.962, 5.481, 24.324], [8.969, 1.98, 22.754], [6.395, 6.791, 19.354], [2.304, 0.231, 23.222], [1.244, 10.161, 14.923], [10.019, 9.754, 13.968], [2.753, 3.703, 21.054], [9.26, 5.41, 20.656], [1.19, 8.981, 22.941], [8.964, 5.483, 22.753], [2.392, 0.106, 21.146], [10.256, -0.187, 20.849], [1.731, 8.859, 18.707], [2.299, 7.23, 23.218], [10.782, 2.694, 17.971], [7.118, 2.215, 20.128], [7.627, 7.194, 21.018], [3.673, 0.236, 24.697], [3.295, 1.792, 20.47], [0.866, 7.226, 24.752], [3.341, 5.564, 20.627], [6.109, 7.232, 24.755], [10.694, 7.92, 14.679], [7.612, 0.367, 20.958], [8.927, 0.232, 24.715], [9.214, 5.608, 17.228], [4.964, 1.981, 24.326], [8.068, 5.624, 18.899], [3.712, 5.478, 22.735], [3.698, 0.45, 18.762], [2.3, 3.729, 23.219], [3.718, 8.992, 22.737], [7.697, 3.85, 21.076], [6.444, 8.984, 22.945], [10.325, 1.938, 20.95], [8.916, 7.512, 16.917], [3.669, 3.733, 24.693], [10.221, 1.977, 24.336], [1.184, 5.478, 22.936], [2.129, 2.249, 14.7], [8.924, 7.232, 24.71], [7.554, 3.732, 23.236], [0.866, 3.728, 24.754], [5.178, 5.87, 14.607], [3.716, 1.979, 22.736], [7.078, 8.666, 18.931], [3.67, 7.233, 24.687], [2.35, 7.27, 21.154], [8.596, 9.105, 20.318], [3.373, 9.093, 16.555], [10.218, 5.478, 24.335], [7.822, 2.079, 12.408], [8.923, 3.731, 24.71], [8.973, 8.989, 22.754], [7.831, 9.232, 17.111], [0.87, 0.228, 24.757], [5.204, 5.618, 20.302], [7.558, 0.233, 23.239], [7.902, 5.382, 15.504], [6.443, 1.982, 22.946], [7.554, 7.232, 23.236], [6.62, 8.151, 15.603], [2.956, 2.339, 12.858], [1.785, 3.868, 17.396], [6.133, 1.961, 16.712], [0.379, 8.652, 16.748], [4.5, 2.33, 16.576], [8.924, 8.308, 12.804], [8.063, 8.212, 10.13], [0.35, 6.6, 13.11], [1.354, 2.036, 19.604], [6.838, 2.75, 18.144], [6.348, 6.4, 15.708], [10.107, 1.526, 14.332], [5.02, 2.022, 13.034], [0.702, 1.196, 16.807], [9.39, 8.552, 11.065], [7.014, 2.506, 15.246], [9.204, 2.204, 19.332], [1.069, 8.544, 12.069], [10.528, 4.979, 18.834], [8.812, 3.311, 14.559], [3.491, 9.267, 18.246], [3.887, 9.158, 11.841], [4.583, 8.109, 19.01], [2.642, 5.93, 18.801], [5.845, 6.129, 17.398], [9.627, 3.694, 16.492]]}, "notes_on_the_results": {"known_limit": "Where our DFT code holds a lanthanide's 4f shell in the core, it uses pslibrary's PAW files with an added f projector. That projector was set by agreement with VASP, so a repeat in VASP isn't wholly independent. "}, "run_times": ["melt and quench of 2 cells with the learned potential PET-MAD, 64 runs (170 atoms): 2,460 to 6,256 s each on 4 vCPUs (AMD EPYC, Intel Xeon).", "r²SCAN relaxation in our DFT code, 127 runs (170 atoms): 142 to 1,276 s each on 16 vCPUs (AMD EPYC, Intel Xeon).", "HSE06 single point in our DFT code, 4 runs (170 atoms): 620 to 1,234 s each on 16 vCPUs (AMD EPYC, Intel Xeon)."]}